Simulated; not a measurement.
{"formula": "HoAu2", "space_group": "I4/mmm", "property": "relaxed structure and ground state", "method": {"name": "revPBE+D3", "program": "our DFT code", "in_general": "The crystal is relaxed with density functional theory in our DFT code, a plane-wave PAW code, using revPBE+D3, with spin. That is revPBE, a GGA functional, with the D3(BJ) correction for dispersion forces. DFT starts from a learned potential's guess (PET-MAD or PET-OMat) where that lies near the starting structure, and from the starting structure too where the guess goes far. A few collinear magnetic orders are tried wherever a moment survives, and the relaxation keeps the starting symmetry unless such an order lowers it. All this is at 0 K, for perfectly ordered crystals, without zero-point energy, spin–orbit coupling or a Hubbard U.", "caveats": ["Holding 4f in the core can leave false steps in formation energy against La and Lu, which keep it in the valence. We haven't measured them in revPBE+D3. A frozen 4f shell overstates the lanthanides' contraction. In our r²SCAN tests against measured cells, insulators' volumes were typically 2% too large with Pr or Nd and 1 to 2% too small with Dy to Tm, against 0.5% too large with Y, La or Lu.", "Our PAW files hold the 4f electrons of Ho in the core, as those of a trivalent ion, so its 4f moments and levels are left out unless a method treats that shell by name."]}, "notes": ["Ho is calculated as trivalent, with its 4f electrons held in the core, so their moment and levels are left out. Its PAW file is pslibrary's, regenerated by Quantum ESPRESSO 7.5's atomic code with an added f projector that was set by agreement with VASP.", "Holding 4f in the core can leave false steps in formation energy against La and Lu, which keep it in the valence. We haven't measured them in revPBE+D3. A frozen 4f shell overstates the lanthanides' contraction. In our r²SCAN tests against measured cells, insulators' volumes were typically 2% too large with Pr or Nd and 1 to 2% too small with Dy to Tm, against 0.5% too large with Y, La or Lu."], "structure": {"cell": {"a": 3.65, "c": 8.936}, "sites": [["Ho", "2a", 0, 0, 0], ["Au", "4e", 0, 0, 0.3346]], "relaxed_in": "revPBE+D3", "starting_structure": "a measured one from the Crystallography Open Database", "before_relaxation": {"space_group": "I4/mmm", "cell": {"a": 3.677, "c": 8.94}, "sites": [["Ho", "2a", 0, 0, 0], ["Au", "4e", 0, 0, 0.333]]}}, "values": {"volume_Å3_per_atom": 19.85, "density_g_per_cm3": 15.59, "formation_energy_eV_per_atom": -0.862, "band_gap_eV": 0.0, "magnetic_order_without_4f_moments": "none"}, "measured": ["Measured at an unlisted temperature: a = 3.677 Å and c = 8.940 Å (Atoji, The Journal of Chemical Physics, 1972; COD 1510419). The relaxed volume is 1.5% smaller. In the measured cell, the relaxed fractional coordinates put every atom within 0.02 Å of its measured place."], "notes_on_the_results": {"notes": ["Relaxed HoAu₂: space group I4/mmm, 3 atoms in the primitive cell, 19.85 Å³ per atom, 15.59 g/cm³", "Neighbours: Ho has 10 Au (8 at 2.97 and 2 at 2.99 Å) and 4 Ho at 3.65 Å. Au has 5 Au (1 at 2.96 and 4 at 2.99 Å) and 5 Ho (4 at 2.97 and 1 at 2.99 Å).", "Formation energy: −0.862 eV per atom, from hcp Ho (space group P6_3/mmc) and fcc Au (space group Fm-3m).", "Magnetism: no moments. No lower state came from starting with parallel spins. Ho's 4f moment is left out, since its 4f electrons are held in the core.", "Band gap (revPBE+D3): none, so it is a metal. The density of states at the Fermi level, averaged over about 0.1 eV, is 0.34 per eV per atom."]}, "run_times": {"this_calculation": ["Our DFT code, revPBE+D3 single point, 4 runs (3 atoms): from 2 s (147 k-points, spin-polarised) to 3 s (512 k-points, spin-polarised, light settings) on 4 vCPUs (AMD EPYC), summing to 9 s.", "Our DFT code, revPBE+D3 relaxation, 2 runs (3 atoms): 7 s (600 k-points, 6 steps) and 22 s (3,888 k-points, 5 steps) on 4 vCPUs (AMD EPYC).", "Our DFT code, revPBE+D3 single point with band energies (3 atoms, 864 k-points, bands at 336 k-points): 5 s on 4 vCPUs (AMD EPYC).", "s-dftd3, D3 dispersion energies at several volumes (3 atoms): 1 s on 4 vCPUs (AMD EPYC).", "Together these used 2.9 vCPU-minutes."]}}